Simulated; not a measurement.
{"formula": "PdS", "space_group": "P4_2/m", "property": "relaxed structure and ground state", "method": {"name": "SCAN", "program": "VASP 6.6.1", "in_general": "The crystal is relaxed with density functional theory in VASP, a plane-wave PAW code, using SCAN, a meta-GGA functional, with spin. DFT starts from a learned potential's guess (PET-MAD or PET-OMat) where that lies near the starting structure, and from the starting structure too where the guess goes far. A few collinear magnetic orders are tried wherever a moment survives, and the relaxation keeps the starting symmetry unless such an order lowers it. All this is at 0 K, for perfectly ordered crystals, without zero-point energy, spin–orbit coupling, a Hubbard U or long-range dispersion forces. VASP gives the energies, forces and stresses, and our own optimiser moves the atoms and the cell, with the stress corrected for the finite cutoff."}, "structure": {"cell": {"a": 6.457, "c": 6.619}, "sites": [["Pd", "2c", 0, 0.5, 0], ["Pd", "2e", 0, 0, 0.25], ["Pd", "4j", 0.468, 0.2575, 0], ["S", "8k", 0.193, 0.3081, 0.2284]], "relaxed_in": "SCAN", "starting_structure": "a measured one from the Crystallography Open Database", "before_relaxation": {"space_group": "P4_2/m", "cell": {"a": 6.429, "c": 6.611}, "sites": [["Pd", "2c", 0, 0.5, 0], ["Pd", "2e", 0, 0, 0.25], ["Pd", "4j", 0.4678, 0.2571, 0], ["S", "8k", 0.1936, 0.3075, 0.229]]}}, "values": {"volume_Å3_per_atom": 17.25, "density_g_per_cm3": 6.66, "formation_energy_eV_per_atom": -0.48, "band_gap_eV": 0.2, "least_direct_gap_eV": 0.32, "magnetic_order": "none"}, "measured": ["Measured at an unlisted temperature: a = 6.429 Å and c = 6.611 Å (Brese et al., Acta Crystallographica C, 1985; COD 9013399). The relaxed volume is 1.0% larger. In the measured cell, the relaxed fractional coordinates put every atom within 0.01 Å of its measured place."], "notes_on_the_results": {"notes": ["Relaxed PdS: space group P4_2/m, 16 atoms in the primitive cell, 17.25 Å³ per atom, 6.66 g/cm³", "Neighbours: Pd1 has 8 S (4 at 2.32 and 4 at 3.33 Å) [PdS₄ square, angles 81 to 99°]. Pd2 has 4 S at 2.35 Å [PdS₄ square]. Pd3 has 4 S (2 at 2.34 and 2 at 2.35 Å) [PdS₄ square, angles 80 to 100°]. S has 5 Pd (4 at 2.32 to 2.35 and 1 at 3.33 Å). The shortest Pd–Pd distance is 3.16 Å.", "Formation energy: −0.480 eV per atom, from fcc Pd (space group Fm-3m, ferromagnetic in SCAN, unlike the real metal) and orthorhombic S₈ (space group Fddd).", "Magnetism: no moments survive from a start with parallel spins.", "Band gap (SCAN): 0.20 eV, indirect, from Z to Γ. The least direct gap is 0.32 eV, at Γ."]}, "run_times": {"this_calculation": ["VASP, SCAN single point (16 atoms, 3×3×3 k-mesh, spin-polarised, light settings): 3.5 min on 4 vCPUs (Intel Xeon).", "VASP, SCAN single point, 2 runs (16 atoms): 8.7 min (128 k-points) and 9.1 min (96 k-points) on 16 vCPUs (AMD EPYC).", "The learned potential PET-OMat, finite-difference Hessian to precondition DFT's relaxation (16 atoms): 12 s on 4 vCPUs (Intel Xeon).", "VASP, SCAN relaxation (16 atoms, 36 k-points, 4 steps): 4.4 min on 16 vCPUs (Intel Xeon).", "VASP, SCAN single point with band energies (16 atoms, 96 k-points, bands at 93 k-points): 8.7 min on 16 vCPUs (Intel Xeon).", "Together these used 8.5 vCPU-hours."]}}